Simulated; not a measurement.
{"formula": "Sc2CoCuSn2", "space_group": "P3m1", "property": "relaxed structure and formation energy", "method": {"name": "r²SCAN", "program": "dft", "known_error": "On magnetic metals in our tests, it missed measured formation enthalpies by 0.08 eV per atom and volumes by 2% on average. Its competing phases and elements may have used any of our builds. Put on one zero, their energies agreed within 0.13 meV per atom in nine of ten, but about one magnetic run in fifty ended in another state."}, "notes": ["A learned potential took the relaxation's first steps, and DFT finished it. No distortion of lower symmetry was looked for, except any that an order of spins or orbitals brings, so the crystal may be unstable against one.", "The values with spin–orbit coupling rest on a further run, with no atom moved and the spins started along c. All the others leave it out.", "The hull is built from a list of measured and predicted phases of these elements, in the same method. Most of those were relaxed by a learned potential and then loosely by DFT, which in a few left the potential's cell as it was.", "In our tests the cohesive energies of 22 transition metals missed by 0.4 eV per atom on average, and a compound carries its elements' errors in proportion.", "The states at the Fermi level are averaged over about 0.1 eV.", "A label such as Sc1 counts that element's sites, in the structure's order.", "Our list of phases has no other structure of this formula, so none was compared.", "r²SCAN puts the magnetic metals Cr, Fe and Co too low in energy beside many of their compounds, so one that has been made can seem unstable, most of all where that element is among its competing phases. In our tests, the formation energies of CoSb, Co₂P, Zr₂Co, HfCo₂, FeGe, FeSi and Cr₃Si lay about 0.1 to 0.2 eV per atom above measured ones, but those of Pt's alloys with Cr or Fe (CrPt₃, FePt, FePt₃ and Fe₃Pt) lay about as far below. r²SCAN puts grey tin, the reference for Sn, about 0.1 eV per atom too far below white tin, the metal (against the real difference in Mehl et al., arXiv:2010.07168). So a metal's formation energy can be about 0.1 eV too high for each Sn atom, as our fit to measured intermetallics also finds, with a wide scatter. That changes its energy above the hull only where elemental Sn is a competing phase.", "A non-collinear magnetic order, of which none was calculated, may be lower.", "r²SCAN can give a metal moments that are too large, or that the real one lacks, and can choose the wrong order."], "caution": "Some of these results are doubtful; see the notes after them.", "values": {"formation_energy_eV_per_atom": -0.5, "energy_above_hull_meV_per_atom": 41, "cohesive_energy_eV_per_atom": 4.37, "band_gap_eV": 0.0, "states_at_fermi_level_per_eV_per_atom": 0.46, "unenhanced_sommerfeld_coefficient_mJ_per_K2_per_mol_of_atoms": 1.09, "density_g_per_cm3": 6.6, "volume_Å3_per_atom": 18.86, "magnetic_order": "antiferromagnetic", "kind_of_order_is_decided_in_this_method": true, "net_moment_μB_per_formula_unit": 0.0, "formation_energy_with_spin_orbit_eV_per_atom": -0.501, "band_gap_with_spin_orbit_eV": 0.0, "states_at_fermi_level_with_spin_orbit_per_eV_per_atom": 0.46, "dimensions_of_bonding": 3, "is_polar": true, "nearest_neighbours_Å": {"Co–Sn": 2.59, "Cu–Sn": 2.63, "Sc–Cu": 2.79, "Sc–Co": 2.81}, "neighbours": {"Sc1": "3 Co at 2.81 Å, 6 Sn (3 at 2.99 and 3 at 3.09 Å), 2 Sc at 3.32 and 3.46 Å and 3 Cu at 3.41 Å", "Sc2": "3 Cu at 2.79 Å, 6 Sn (3 at 2.97 and 3 at 3.16 Å), 3 Co at 3.29 Å and 2 Sc at 3.32 and 3.46 Å", "Co": "4 Sn (3 at 2.59 and 1 at 2.80 Å) and 6 Sc (3 at 2.81 and 3 at 3.29 Å)", "Cu": "4 Sn (3 at 2.63 and 1 at 2.73 Å) and 6 Sc (3 at 2.79 and 3 at 3.41 Å)", "Sn1": "3 Cu at 2.63 Å, 1 Co at 2.80 Å and 6 Sc (3 at 2.99 and 3 at 3.16 Å)", "Sn2": "3 Co at 2.59 Å, 1 Cu at 2.73 Å and 6 Sc (3 at 2.97 and 3 at 3.09 Å)"}, "lowest_mixture_of_other_formulas": [{"formula": "ScCuSn", "space_group": "F-43m", "share_of_atoms": 0.5, "formation_energy_eV_per_atom": -0.607, "structure_is_by_analogy": true}, {"formula": "ScCo2Sn", "space_group": "Fm-3m", "share_of_atoms": 0.333, "formation_energy_eV_per_atom": -0.364, "structure_is_from": "the Materials Project"}, {"formula": "ScSn", "space_group": "I4_1/amd", "share_of_atoms": 0.167, "formation_energy_eV_per_atom": -0.695, "structure_is_by_analogy": true}], "energy_above_that_mixture_meV_per_atom": 41}, "structure": {"cell": {"a": 4.39, "c": 6.779}, "sites": [["Sc", "1a", 0, 0, 0], ["Sc", "1a", 0, 0, 0.4893], ["Co", "1b", "1/3", "2/3", 0.1793], ["Cu", "1c", "2/3", "1/3", 0.6629], ["Sn", "1b", "1/3", "2/3", 0.7668], ["Sn", "1c", "2/3", "1/3", 0.2598]], "relaxed_in": "r²SCAN", "before_relaxation": {"source": "a calculated one, made by putting other elements into a structure from the Materials Project or the Crystallography Open Database and relaxing it with the learned potential PET-OMat", "space_group": "P3m1", "cell": {"a": 4.414, "c": 6.677}, "sites": [["Sc", "1a", 0, 0, 0], ["Sc", "1a", 0, 0, 0.4808], ["Co", "1b", "1/3", "2/3", 0.1756], ["Cu", "1c", "2/3", "1/3", 0.6658], ["Sn", "1b", "1/3", "2/3", 0.7661], ["Sn", "1c", "2/3", "1/3", 0.2466]]}}, "notes_on_the_results": {"notes": ["The formation energy is relative to hcp Sc (ferromagnetic in r²SCAN, unlike the real metal; the moments lower that metal by about 40 meV per Sc atom), ferromagnetic fcc Co (lower in r²SCAN than its usual form), fcc Cu and grey Sn.", "In its magnetic order, a distortion shifts atoms by up to 0.01 Å, which is averaged out in the structure that is given."]}, "run_times": {"relaxation_and_ground_state": ["r²SCAN single point, 6 runs: from 8 s (6 atoms, 108 k-points, spin-polarised) to 29 s (12 atoms, 225 k-points, spin-polarised, light settings) on 4 vCPUs (AMD EPYC), summing to 1.9 min.", "r²SCAN single point, 4 runs (12 atoms, spin-polarised): from 25 s (288 k-points, light settings) to 53 s (384 k-points) on 16 vCPUs (AMD EPYC), summing to 2.2 min.", "r²SCAN relaxation (6 atoms, 450 k-points, spin-polarised, 6 steps): 27 s on 4 vCPUs (AMD EPYC 9R45).", "r²SCAN relaxation (12 atoms, 200 k-points, spin-polarised, 5 steps): 31 s on 16 vCPUs (AMD EPYC).", "r²SCAN single point with band energies (12 atoms, 384 k-points, bands at 277 k-points, spin-polarised): 65 s on 16 vCPUs (AMD EPYC).", "r²SCAN single point with density of states (12 atoms, 108 k-points, 864-point k-mesh for the density of states, spin-polarised): 27 s on 16 vCPUs (AMD EPYC).", "r²SCAN+SOC single point with density of states (12 atoms, 108 k-points, 864-point k-mesh for the density of states): 2.2 min on 16 vCPUs (AMD EPYC).", "Together these used 1.9 vCPU-hours."]}}